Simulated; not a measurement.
{"formula": "RaAs3", "space_group": "C2/m", "property": "electric field gradients and quadrupole couplings", "method": {"name": "r²SCAN+rVV10", "program": "dft", "known_error": "In our tests on 74 crystals, 83 quadrupole couplings of various elements lay typically 10% from the measured ones, and within 25% four times in five, though small ones can be far off."}, "notes": ["The gradients are for atoms at rest. Vzz is the tensor's principal value of largest size. A coupling is the size of eQVzz/h, for the isotope's tabulated quadrupole moment Q (Stone, IAEA, INDC(NDS)-0833, 2021). A site's number counts its element's sites in the structure's order.", "We haven't compared a gradient at Ra with measurement, so the known error doesn't cover it.", "The values leave out spin–orbit coupling.", "The remaining notes are on the crystal's structure and ground state.", "Nearly all the compounds of Ra from which the hull is built are copies of like elements' compounds, so a missing competing phase is likelier than usual."], "caution": "Some of these results are doubtful; see the notes after them.", "values": {"sites": {"Ra": {"Vzz_1e21_V_per_m2": -10.0, "asymmetry": 0.23}, "As1": {"Vzz_1e21_V_per_m2": -17.5, "asymmetry": 0.06, "Vzz_axis": "at 69° to its shortest bond (to As)", "isotope": "75As", "quadrupole_coupling_size_MHz": 132, "highest_NQR_line_MHz": 66.0}, "As2": {"Vzz_1e21_V_per_m2": -31.6, "asymmetry": 0.52, "Vzz_axis": "at 89° to its shortest bond (to As)", "isotope": "75As", "quadrupole_coupling_size_MHz": 238, "highest_NQR_line_MHz": 124}}}, "structure": {"cell": {"a": 10.45, "b": 7.865, "c": 6.171, "beta": 113.65}, "sites": [["Ra", "4i", 0.1631, 0, 0.3414], ["As", "4i", 0.4907, 0, 0.1959], ["As", "8j", 0.1393, 0.2373, 0.8233]], "relaxed_in": "r²SCAN+rVV10", "starting_structure": "a guess, made by putting other elements into another crystal's structure, with its cell estimated from like compounds, by learned potentials and a fit to DFT's volumes"}, "ground_state": {"method": "r²SCAN+rVV10", "program": "dft", "energy_above_hull_meV_per_atom": 8, "magnetic_order": "none"}, "notes_on_the_results": {"notes": ["By Löwdin's projections, As1's p orbital along the axis of Vzz holds 1.30 electrons, and the two across it 0.98 each on average; As2's p orbital along the axis of Vzz holds 1.51 electrons, and the two across it 1.00 each on average. These counts move charge from anions to cations, so they compare only between sites with like neighbours, and to about 0.03 electron. In our tests such counts followed large changes of a gradient, but not always those of about 10%.", "At Ra, a coarser mesh of k-points may change the gradient by up to a quarter, or by 0.04 × 10²¹ V/m² where it is small.", "The remaining notes are on the crystal's structure and ground state.", "The crystal lies 8 meV per atom above another structure of this formula, one built by analogy with a form of SrP₃, in space group C2/m too but with its atoms arranged differently.", "The ground state's bands, in r²SCAN+rVV10, touch or overlap only slightly, and that functional can close a real gap."]}, "run_times": {"this_property": ["r²SCAN+rVV10 single point with electric field gradients, 2 runs (8 atoms): 17 s (800 k-points) and 42 s (1,755 k-points) on 16 vCPUs (AMD EPYC).", "r²SCAN+rVV10 single point (8 atoms, 392 k-points): 40 s on 16 vCPUs (Intel Xeon).", "Together these used 26 vCPU-minutes."]}}